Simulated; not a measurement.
{"formula": "V3Mn4Co", "space_group": "P4/mmm", "property": "magnetocrystalline anisotropy and orbital moments", "method": {"name": "r²SCAN with spin–orbit coupling, in the projected form, by second variation, summed by tetrahedra", "program": "dft", "known_error": "On 20 ferromagnetic metals in our tests, given their measured structures and orders, it had the measured easy direction for 16 and the anisotropy constant within a factor of two for 10, but another order can reverse its sign. r²SCAN has no unique form for spins that can tilt. On 60 random magnets with small cells, in the DFT code but with smearing, older PAW data and coarser k-meshes, the spin–orbit part in its multicollinear form, which we trust less, differed from the projected form's by a median of 21%, and had the other sign for 6. In the projected form, second variation came within 10% of self-consistent runs for 56 of the 58 of those that had both."}, "notes": ["The anisotropy is for 0 K, and includes the dipolar energy. We haven't tested the orbital moments against measurements.", "The remaining notes are on the crystal's structure and ground state.", "r²SCAN puts the magnetic metals Cr, Fe and Co too low in energy beside many of their compounds, so one that has been made can seem unstable, most of all where that element is among its competing phases.", "r²SCAN can give a metal moments that are too large, or that the real one lacks, and can choose the wrong order.", "r²SCAN's large moments on V made several metals' volumes over 5% too large in our tests."], "values": {"anisotropy_constant_MJ_per_m3": -0.27, "anisotropy_energy_meV_per_magnetic_atom": -0.022, "easy_plane_at_right_angles_to": "c", "direction_is_clear_of_the_k_point_error": true, "field_that_turns_it_out_of_the_plane_T": 1.1, "spin_magnetisation_T": 0.61, "orbital_moments_μB": {"spins along c": {"V1": -0.025, "V2": -0.025, "Mn1": 0.01, "Mn2": 0.011, "Co": 0.059}, "spins along a": {"V1": -0.025, "V2": -0.025, "Mn1": 0.01, "Mn2": 0.011, "Co": 0.057}}}, "structure": {"cell": {"a": 2.951, "c": 11.69}, "sites": [["V", "1a", 0, 0, 0], ["V", "2g", 0, 0, 0.2531], ["Mn", "2h", 0.5, 0.5, 0.1272], ["Mn", "2h", 0.5, 0.5, 0.3821], ["Co", "1b", 0, 0, 0.5]], "relaxed_in": "r²SCAN", "starting_structure": "a calculated one from the Alexandria database"}, "ground_state": {"method": "r²SCAN", "program": "dft", "energy_above_hull_meV_per_atom": 22, "magnetic_order": "ferrimagnetic"}, "notes_on_the_results": {"notes": ["In the calculated order, spins are parallel out to 2.50 Å, and opposed in all of the Mn1–V2 pairs at 2.55 Å and in all of the Mn1–V1 pairs at 2.56 Å. An element's sites are numbered as they come in the structure. The real crystal's pattern can be another.", "Spin–orbit coupling is added to the collinear state by second variation. In r²SCAN the spin moments within atomic spheres are V1 −1.86, V2 −1.93, Mn1 2.45, Mn2 2.97, Co 1.71 μB. The magnetic atoms are taken to be those of V1, V2, Mn1, Mn2 and Co.", "The spins lie in the plane at right angles to c. Along c they cost 0.0216 meV per magnetic atom more, so K = −0.272 MJ/m³, to within about 0.003 from the k-points and how they are summed.", "In meV per magnetic atom, the energy along a less that along c is made of +0.0056 from spin–orbit coupling in second variation with smearing, −0.0005 from removing the smearing and −0.0267 from the dipolar fields between the atoms (without a sample's shape). Half the change in each element's spin–orbit energy is V +0.0028, Mn +0.0077, Co −0.0046. That splits what two elements cause together equally between them, and would add up to the first part if second order were exact.", "Orbital moments are means over a site's atoms, projected on orthogonalised (Löwdin) atomic orbitals, in second variation, and positive where parallel to the atom's spin.", "As a magnet it has no easy axis, and so no magnetic hardness.", "The dipolar part is summed over the spin density of the run without spin–orbit coupling. It leaves out each atom's field on itself, taking an atom to be all the points that lie nearest to it. With touching spheres as the atoms, it would be −0.0268 meV per magnetic atom, in place of −0.0267.", "In its projected form, r²SCAN sees the spin density only along the direction that is being tested, so a tilt of the spins away from that direction has no exchange field.", "The finest k-mesh has 3,200 points. The directions' energies are summed on it by tetrahedra, which have no smearing but converge more slowly with the k-mesh. The density, the spin and orbital moments and the elements' shares have a Gaussian smearing of 0.1 eV. The PAW data and the cutoff, of 561 eV, are the defaults of the DFT code."]}, "run_times": {"this_property": ["r²SCAN single point (8 atoms, 400 k-points, spin-polarised): 37 s on 4 vCPUs (Intel Xeon).", "NumPy and SciPy, dipolar sum over the spin density: 6 s on 4 vCPUs (Intel Xeon).", "r²SCAN single point with force-theorem magnetic anisotropy, continued from the converged state (8 atoms, 400 k-points, 3,200-point k-mesh for the non-self-consistent bands, spin-polarised): 6.2 min on 4 vCPUs (Intel Xeon).", "Together these used 28 vCPU-minutes."]}}